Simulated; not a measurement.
{"formula": "Y5Cu4Zn", "space_group": "P4/mmm", "property": "electric field gradients and quadrupole couplings", "method": {"name": "r²SCAN", "program": "dft", "known_error": "In our tests on 74 crystals, 83 quadrupole couplings of various elements lay typically 10% from the measured ones, and within 25% four times in five, though small ones can be far off."}, "notes": ["The gradients are for atoms at rest. Vzz is the tensor's principal value of largest size. A coupling is the size of eQVzz/h, for the isotope's tabulated quadrupole moment Q (Stone, IAEA, INDC(NDS)-0833, 2021). A site's number counts its element's sites in the structure's order."], "caution": "Some of these results are doubtful; see the notes after them.", "values": {"sites": {"Y1": {"Vzz_1e21_V_per_m2": null}, "Y2": {"Vzz_1e21_V_per_m2": -0.21, "asymmetry": 0.0}, "Y3": {"Vzz_1e21_V_per_m2": 0.23, "asymmetry": 0.0}, "Cu1": {"Vzz_1e21_V_per_m2": 0.03}, "Cu2": {"Vzz_1e21_V_per_m2": -0.11, "asymmetry": 0.0, "Vzz_axis": "along c", "isotope": "63Cu", "quadrupole_coupling_size_MHz": 0.576, "highest_NQR_line_MHz": 0.288}, "Zn": {"Vzz_1e21_V_per_m2": -0.67, "asymmetry": 0.0, "isotope": "67Zn", "quadrupole_coupling_size_MHz": 1.97, "highest_NQR_line_MHz": 0.592}}}, "structure": {"cell": {"a": 3.479, "c": 17.455}, "sites": [["Y", "1a", 0, 0, 0], ["Y", "2g", 0, 0, 0.198], ["Y", "2g", 0, 0, 0.3951], ["Cu", "2h", 0.5, 0.5, 0.0983], ["Cu", "2h", 0.5, 0.5, 0.2979], ["Zn", "1d", 0.5, 0.5, 0.5]], "relaxed_in": "r²SCAN", "starting_structure": "a calculated one from the Alexandria database"}, "ground_state": {"method": "r²SCAN", "program": "dft", "energy_above_hull_meV_per_atom": 18, "magnetic_order": "none"}, "notes_on_the_results": {"notes": ["In 10²¹ V/m², Vzz comes out as +0.25 (asymmetry 0.00) at Y1. That isn't given as a value, since it changes much with the k-points.", "At Cu2, a coarser mesh of k-points changes the gradient by 28%.", "By Löwdin's projections, Cu1's d orbitals hold 9.70 electrons, and dxy + dx²−y² − (dxz + dyz)/2 − dz² is 0.00, with z along the axis of Vzz; Cu2's d orbitals hold 9.70 electrons, and dxy + dx²−y² − (dxz + dyz)/2 − dz² is 0.00, with z along the axis of Vzz. These counts move charge from anions to cations, so they compare only between sites with like neighbours, and to about 0.03 electron. A positive imbalance makes Vzz more positive, but uneven p orbitals, which aren't counted, often outweigh it.", "At Y2, Y3 and Zn, a coarser mesh of k-points may change the gradient by up to a quarter, or by 0.04 × 10²¹ V/m² where it is small.", "At Cu1 the asymmetry comes out as 0.00, with Vzz along c, and 63Cu's coupling and highest NQR line as 0.182 and 0.091 MHz. Only Vzz is given as a value, and it shows only that the gradient is near zero, since in a metal so small a one may be mostly the k-mesh's noise."]}, "run_times": {"this_property": ["r²SCAN single point with electric field gradients, 2 runs (10 atoms): 11 s (900 k-points) and 22 s (1,944 k-points) on 16 vCPUs (AMD EPYC).", "r²SCAN single point (10 atoms, 392 k-points): 43 s on 4 vCPUs (AMD EPYC).", "Together these used 12 vCPU-minutes."]}}